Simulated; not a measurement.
{"formula": "KCl", "space_group": "Fm-3m", "property": "sound speeds, the Debye temperature, and rough estimates of the thermal conductivity", "method": {"name": "Christoffel's equation for sound, starting from the crystal as relaxed in rev-vdW-DF2", "program": "VASP 6.6.1", "run_in": "rev-vdW-DF2", "by_quantity": ["Debye temperature, longitudinal speed of sound, transverse speed of sound: rev-vdW-DF2, from the elastic constants"], "in_general": "The elastic constants, from strained cells in the ground state's own method, give the speeds and the Debye temperature. Cahill's model gives the conductivity of a glass, and Slack's formula a rough one for the crystal, with no scattering calculated and the anharmonicity guessed from Poisson's ratio. In our test on 51 measured crystals, with r²SCAN's elastic constants, Slack's was typically off by a factor of 2.6, either way. The ground state's own program gives the stresses. Our own scripts fit the elastic constants to them, and apply the published formulas."}, "values": {"longitudinal_sound_speed_of_a_polycrystal_in_km/s": 4.06, "shear_sound_speed_of_a_polycrystal_in_km/s": 2.29, "Debye_mean_of_the_sound_speeds_in_km/s": 2.44, "highest_sound_speed_in_any_direction_in_km/s": 4.87, "lowest_sound_speed_in_any_direction_in_km/s": 1.76, "acoustic_impedance_of_a_polycrystal_in_MRayl": 8.2, "Debye_temperature_from_the_elastic_constants_in_K": 232, "least_lattice_thermal_conductivity_at_300_K_by_Cahill's_model_in_W/(m_K)": 0.47, "lattice_thermal_conductivity_at_300_K_by_Slack's_formula_in_W/(m_K)": 3.8}, "structure": {"cell": {"a": 6.261}, "sites": [["K", "4a", 0, 0, 0], ["Cl", "4b", 0.5, 0.5, 0.5]], "relaxed_in": "rev-vdW-DF2", "starting_structure": "a measured one from the Crystallography Open Database"}, "notes_on_the_results": {"notes": ["Sound, from the elastic constants by VASP's rev-vdW-DF2: in a polycrystal 4.06 km/s lengthwise and 2.29 in shear, from a bulk modulus of 19.2 GPa, a shear modulus of 10.5 GPa and a density of 2.02 g/cm³. Its acoustic impedance is 8.2 MRayl.", "The three waves' speeds in km/s are 4.87, 1.76 and 1.76 along a. Over all directions they range from 1.76 to 4.87.", "Debye temperature: 232 K, from a mean speed of 2.44 km/s, which is over the single crystal's directions and weights the slowest waves most.", "Cahill's model gives 0.47 W/(m K) at 300 K for the conductivity that its lattice would have as a glass, which is roughly the least that it could have.", "Slack's formula gives 3.8 W/(m K) at 300 K, for 2 atoms in the primitive cell and a Grüneisen parameter of 1.59, which is only guessed from Poisson's ratio, 0.27. No scattering of phonons was calculated."]}, "run_times": {"this_calculation": ["The learned potential PET-OMat, finite-difference Hessian to precondition DFT's relaxation, 2 runs (2 atoms): 1 s each on 4 vCPUs (AMD EPYC).", "VASP, rev-vdW-DF2 relaxation in a fixed cell for the elastic constants, 2 runs (2 atoms, 7×7×7 k-mesh, 1 step): 12 to 13 s each on 16 vCPUs (AMD EPYC).", "Together these used 6.8 vCPU-minutes."]}}